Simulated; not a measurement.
{"formula": "CrNb2O6", "space_group": "C2/m", "property": "Bader charges", "method": {"name": "r²SCAN+U (U = 1 eV on Cr), with Bader's analysis of the density", "program": "our DFT code", "known_error": "In our tests on over 100 crystals, our DFT code's and VASP's mean charges of an element differed by 0.01 e in the median, and by about 0.3 e at most, in perchlorates, where our DFT code's match a calculation with all the electrons."}, "notes": ["Sites are numbered by element in the order of the structure's list, and are given only where an element's atoms differ by 0.05 e or more.", "A Bader charge is not an oxidation state: in a salt it's usually smaller, and in an alloy it also counts how the atoms share the space.", "Our own script averages the atoms' charges, and gives any maximum of the density on a bond between two like atoms of a non-metal or metalloid to those atoms.", "The remaining notes are on the crystal's structure and ground state.", "In our tests on oxides, the gap in r²SCAN with a U missed measured ones by 0.5 eV on average, and was about as often too wide as too narrow.", "r²SCAN+U can choose the wrong magnetic order, or give one to a crystal that really has none."], "caution": "The crystal's structure or ground state is in some doubt; see the notes after the results.", "values": {"mean_charges_e": {"Cr": 1.6, "Nb": 2.8, "O": -1.2}, "charges_of_unlike_sites_e": {"O1": -1.21, "O2": -1.25, "O3": -1.14}, "mean_basin_volumes_Å3": {"Cr": 10.6, "Nb": 9.5, "O": 13.8}}, "structure": {"cell": {"a": 9.849, "b": 3.775, "c": 6.649, "beta": 114.81}, "sites": [["Cr", "2a", 0, 0, 0], ["Nb", "4i", 0.1835, 0, 0.6461], ["O", "4i", 0.0163, 0, 0.709], ["O", "4i", 0.3026, 0, 0.4301], ["O", "4i", 0.3483, 0, 0.9044]], "relaxed_in": "r²SCAN+U (U = 1 eV on Cr)", "starting_structure": "a calculated one from the Alexandria database"}, "ground_state": {"method": "r²SCAN+U", "program": "our DFT code", "energy_above_hull_meV_per_atom": 60, "magnetic_order": "antiferromagnetic"}, "notes_on_the_results": {"notes": ["The remaining notes are on the crystal's structure and ground state.", "Another structure of this formula, one built by analogy with a form of CrTa₂O₆, in space group P4_2/mnm, lies 56 meV per atom below the crystal."]}, "run_times": {"this_property": ["Our DFT code, r²SCAN+U single point with Bader charges (18 atoms, 200 k-points, spin-polarised): 20 s on 16 vCPUs (Intel Xeon)."]}}